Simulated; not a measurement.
{"formula": "ScVO2(SeO3)2", "space_group": "P2_1/c", "property": "point defect", "of": {"defect": "Mg on Sc's site"}, "method": {"name": "DD-RSH-CAM supercell at one k-point, with the atoms held where r²SCAN left them after a search in PBEsol, and corrected for its size", "program": "VASP 6.6.1, with our DFT code for the band gap and the permittivities, and pydefect 0.10.1 for the correction", "known_error": "Four deep acceptors' levels were 0.4 to 1.2 eV deeper than measured."}, "notes": ["Charges from +1 to −1 were calculated, in a supercell of 96 atoms whose images lie 9.2 Å apart. There, at one mean-value k-point, away from Γ, VASP relaxed eleven defect structures with PBEsol, and then, with r²SCAN, the best at each charge that the defect held. A relaxation stops, often at its first step in the second functional, once it is predicted to gain under 4 meV more in the first or 8 meV in the second, and that gain is counted. One that runs out of steps may have up to 50 meV left. The size correction (after Kumagai and Oba) uses a static permittivity of 7.0 to 10.4 by axis.", "VASP then ran DD-RSH-CAM on three of the defect's structures and on the perfect cell, with the atoms held. Those are the states that were stable in r²SCAN or might become so, and the hybrid hasn't tested any other charge. The valence-band top is the perfect cell's highest level, moved by r²SCAN's step from its k-point to the true top, and the gap of 5.7 eV is DD-RSH-CAM's by our DFT code. DD-RSH-CAM's share of exact exchange falls from 100% at short range to 28% at long range, which is the inverse of the crystal's electronic permittivity, and is half way between at 0.4 Å. Where a band edge is made of d levels whose shell isn't full, DD-RSH-CAM's gap can be far too wide: by 1 to 3 eV in the monoxides from MnO to NiO (Liu et al., 2020, J. Phys.: Condens. Matter 32, 015502). In our tests it is 0.7 eV too wide in TiO₂, whose shell is empty, and in LiCoO₂, whose cobalt has no moment, it is 6.5 eV where HSE06 gives 4.2.", "Only the nearest neighbours are listed, so longer bonds may be left out.", "The remaining notes are on the crystal's structure and ground state.", "A real form can lie above another if it is made at high pressure or temperature. DFT can also misrank two forms, as r²SCAN puts rutile above anatase, and hcp Co above bcc.", "In our tests on thirteen oxides of pentavalent V, the gap in r²SCAN was from 13% narrower than the measured one to 30% wider, and more often wider."], "caution": "Some of these results are doubtful; see the notes after them.", "values": {"host_band_gap_eV": 5.75, "stable_charges": [0, -1], "further_charges_may_be_stable": true, "transition_levels": [{"charges": "0/-1", "above_valence_band_eV": 1.6, "below_conduction_band_eV": 4.15}]}, "structure": {"cell": {"a": 6.621, "b": 15.919, "c": 6.683, "beta": 92.87}, "sites": [["Sc", "4e", 0.0584, 0.1983, 0.3555], ["V", "4e", 0.3314, 0.0166, 0.3152], ["Se", "4e", 0.0417, 0.1049, 0.851], ["Se", "4e", 0.4338, 0.684, 0.9731], ["O", "4e", 0.0247, 0.1766, 0.0361], ["O", "4e", 0.07, 0.1818, 0.6776], ["O", "4e", 0.1205, 0.0688, 0.3676], ["O", "4e", 0.2088, 0.5809, 0.6926], ["O", "4e", 0.2511, 0.6836, 0.1374], ["O", "4e", 0.37, 0.2177, 0.3828], ["O", "4e", 0.4242, 0.0618, 0.1301], ["O", "4e", 0.4956, 0.5723, 0.9694]], "relaxed_in": "r²SCAN", "starting_structure": "a measured one from the Crystallography Open Database"}, "ground_state": {"method": "r²SCAN", "program": "our DFT code", "energy_above_hull_meV_per_atom": 7, "magnetic_order": "none"}, "notes_on_the_results": {"notes": ["As the Fermi level rises through the gap, the defect's charge goes from 0 to −1. (0/−1) lies 1.60 eV above the valence-band top and 4.15 eV below the conduction-band bottom. No positive state was found to be stable in the gap (but no starting structure put a second hole into the first one's distortion).", "Counting from the valence-band top, the study from r²SCAN's energies, in HSE06's gap of 4.0 eV, has (0/−1) at 1.04 eV. That puts (0/−1) 2.92 eV below HSE06's conduction-band bottom. That study's energy at a charge of 0 isn't plain r²SCAN's, whose self-interaction tends to spread a carrier. The trapped hole's energy is taken from its orbital, as calculated in the same structure without that carrier.", "At a charge of −1, it has 6 O at 2.05 to 2.25 Å, where Sc had 7 O at 2.07 to 2.34 Å (of which 1 O is now 2.59 Å away). At a charge of 0, with one unpaired electron and 65% of the atoms' spin on two O, it has 7 O at 1.99 to 2.49 Å, where Sc had 7 O at 2.07 to 2.34 Å.", "At a charge of 0, DD-RSH-CAM leaves a force of 1.0 eV/Å, net of any in the perfect cell, on an atom, so that state might gain up to some tenths of an eV by relaxing. With self-interaction taken out, the study in r²SCAN traps a hole 1.04 eV from the valence-band top, at a charge of 0. Methods can differ by half an eV or more on such a carrier, even on one structure.", "The remaining notes are on the crystal's structure and ground state.", "The crystal lies 7 meV per atom above another structure of this formula, a measured one (COD 4336278) in space group P2_1/c too but with its atoms arranged differently."]}, "run_times": {"this_property": ["Our DFT code, r²SCAN DFPT permittivity and Born charges with their ground state (48 atoms, 24 k-points, further k-points of its own for the field's response): 56 s on 16 vCPUs (AMD EPYC).", "Our DFT code, RPA@r²SCAN dielectric matrix at one q-point with its ground state (48 atoms, 2 k-points, 2,935 empty bands, 100 eV screening cutoff): 4.7 min on 16 vCPUs (AMD EPYC).", "Our DFT code, DD-RSH-CAM single point (48 atoms, 16 k-points): 8.1 min on 32 vCPUs (AMD EPYC).", "Our DFT code, DD-RSH-CAM's screened stand-in single point with band energies (48 atoms, 16 k-points, bands at 1 k-point): 9.7 min on 32 vCPUs (AMD EPYC).", "Our DFT code, r²SCAN single point (48 atoms, 16 k-points): 14 s on 16 vCPUs (AMD EPYC).", "Our DFT code, HSE06 single point with band energies (48 atoms, 16 k-points, bands at 1 k-point): 7.8 min on 32 vCPUs (AMD EPYC).", "Our DFT code, r²SCAN single point with band energies (48 atoms, 30 k-points, bands at 4 k-points): 20 s on 16 vCPUs (AMD EPYC).", "Our DFT code, r²SCAN DFPT Γ-point phonons, permittivity and Born charges with their ground state (48 atoms, 24 k-points, further k-points of its own for the field's response): 5.2 min on 16 vCPUs (AMD EPYC).", "pydefect, finite-size charge corrections, 22 runs: 2 to 7 s each on 4 vCPUs, summing to 80 s.", "Its runs, timed or not, include those on the perfect crystal, and the semilocal search for the defect's structures."]}}